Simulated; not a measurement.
{"title": "A matched pair for the selective deposition of Ru: Ru(dmpd)₂, with SiMe₃(NMe₂) as the inhibitor, on Ru(0001) and on SiO₂", "precursor": "Ru(dmpd)₂ [bis(2,4-dimethylpentadienyl)ruthenium]", "inhibitor": "SiMe₃(NMe₂) [(dimethylamino)trimethylsilane]", "co-reactant": "H₂ [hydrogen]", "series": ["Selective deposition: each precursor, after SiMe₃(NMe₂) [(dimethylamino)trimethylsilane], on two surfaces. The first is bare Ru(0001), and the second is amorphous SiO₂ with 4.1 OH per nm²", "Selective deposition: Ru(dmpd)₂ [bis(2,4-dimethylpentadienyl)ruthenium], after each inhibitor, on two surfaces. The first is bare Ru(0001), and the second is amorphous SiO₂ with 4.1 OH per nm²"], "method": "Plane-wave PAW DFT, on periodic slabs. Learned potentials quenched any glass and proposed the poses and paths, and r²SCAN+rVV10 refined the lowest, so it gives the structures, bond lengths and charges. The other functionals' energies are single points on those structures, with hybrids only where the slab has a gap. A lower pose or path may exist, and only a few sorts of first reaction were searched. On a layer those were up to three sorts at what is left of the surface, and one attack on the inhibitor.", "known_errors": "Such calculations failed our test of whether they predict a measured selectivity. A kinetic rule, which we fixed beforehand, turned their energies into a call of growth on one surface, on the other, or with no selectivity. It was right for 22 of 50 published cases (44%), where always saying “no selectivity” is right for 25. Of the 25 selective cases it got 6 and had 3 backwards, and it called 9 of the other 25 selective. Where all the functionals agreed it was right for 19 of 38. On 24 further cases it got 11, as does that same guess. This tests the slabs, the energies and that rule together, and says nothing of any one energy's accuracy. The simpler comparisons of rates that are given here weren't tested themselves, and neither they nor the methods' agreement should be read as a forecast of whether or where a film grows. Each surface is one small, ideal patch, which is taken to stay as it is. A rate is that of the most reactive site that was found, however scarce, so a face with few such sites can seem as reactive as one with many. Steps, grain boundaries, dirt, later reactions, the precursor's decomposition in the gas and the growth of nuclei are left out, so a ratio of first steps' rates isn't a film's selectivity. This method's transition states missed our check against measurements: r²SCAN+rVV10 put 18 of 19, mostly of small molecules on silicon and metals, lower against the gas than experiments do, and was off by 0.38 eV on average (76% of their mean size, or 3.7 decades in a rate at 250 °C), and rev-vdW-DF2 by 0.30 eV (59%). A second check judged r²SCAN+rVV10's mean errors by pass marks that we fixed beforehand. Its measurements are mostly of small molecules, and its desorptions mostly of weakly bound ones, near 200 K. The 55 free-energy barriers to desorption from metals were 22% off, mostly too high, which passes, but is no better than guessing one value for all (rev-vdW-DF2 was 30% off, mostly too low, and misses). Without Au and Ag r²SCAN+rVV10's error is 32%, which would miss. The 31 on bare oxides and graphite were 18% off, which passes (rev-vdW-DF2 was 29% off, and misses). The 20 prefactors of desorption were 1.5 decades off, mostly too high, which only just passes, but is no better than guessing one value for all. The 16 free-energy barriers to a first reaction on metals were 26% off, mostly too low, which misses (rev-vdW-DF2 was 26% off, mostly too low, and misses). The 14 free-energy barriers to a layer's decomposition on metals were 51% off, mostly too high, which misses, and is no better than guessing one value for all (rev-vdW-DF2 was 50% off, and misses). The worst was four times too high, in a perfect layer that left its fragments no free site, and 3 more layers gave no value. The 10 chances that a precursor reacts at a collision were 4.2 decades off, too high in 8, which misses, and is no better than guessing one value for all (rev-vdW-DF2 was 4.0 decades off, too high in 8, and misses). About half of those references are our estimates from the dose that saturates a face, whereas the calculation is for its best site. The 12 chances that H₂ or CH₄ reacts at a collision with a metal were 1.6 decades off, too high in 12, which passes (rev-vdW-DF2 was 1.0 decades off, too high in 10, and passes). The 43 full layers' densities were 27% off, which misses. On metals the outcome was right for 42 of 43 molecules that react on heating, and 18 of 27 that leave whole, which misses. Another 5 of its slowest cases hadn't ended. No rate was checked for a precursor of Mo, Ru or Hf, on a native oxide, or for any precursor on a layer. The SiO₂ slab isn't in its lowest form. The values here count from the slab as it was prepared, unless they say otherwise.", "definitions": "Energies are electronic ones, in eV, with no zero-point term. A binding energy, a top and a reaction energy count from the surface and the molecule apart, and are negative where they lie lower. A reaction's top is its highest saddle, or what stands in for one, and its products may lie higher still. Its barrier is that top above the whole molecule's bound state, as it's given. No barrier was searched between that state and the gas or a path's start, so the desorption barrier is taken as the binding's size. A reaction's values are those of the site where its path was followed, and its product may lie lower at another. A table of the fastest reaction's rates takes each method's own fastest at each temperature. But on a layer each reaction's way in from the gas was followed too, and gives the top where it's the harder step. A layer's loss counts from the intact layer, with any co-reactant apart. It's that of one of the better-held molecules, so a weaker one may go sooner, and the last ones later. A method that has no value for it is given r²SCAN+rVV10's in the fates. Those and the uptakes are a freshly dosed layer's, before any co-reactant. A star marks what is bound to the surface, and ·H a molecule or ligand that has taken up a hydrogen.", "rates": {"about": "Rates are by transition-state theory, from each named method's energies on r²SCAN+rVV10's structures, with a value for each temperature. The spread is the range of the methods' logarithms. rev-vdW-DF2 and optB88-vdW are close kin, so their agreement shows little. Gases are ideal, with their translation, rigid rotation, symmetry number and spin. Calculated vibrations are r²SCAN+rVV10's harmonic ones, of the whole molecule and of the surface's light atoms that it engages. A small imaginary one counts as real, and any under 50 cm⁻¹ is raised to that. Estimated vibrations come from a rule of ours, which turns a gas's rigid motions into soft vibrations and is fitted to calculated ones, so their prefactors are only typical ones. On 919 calculated states, most of them outside that fit, it misses the free energy's thermal part by 12% on average (about 13-fold in a rate at 280 °C), and by far more with bulky ligands, so it's shifted to match a like calculated state where there is one. For a bulky precursor that is bonded or reacting on an insulator's layer, that shift instead comes from fits of ours to how tightly its structure is held, made on about 4,000 calculated states. With each face left out in turn, they miss those states' thermal part by 5% on average (about threefold in a rate at 250 °C). They're less sure in the most crowded states, and at a top that is no saddle. On a conductor's layer the same fits are used, and are less sure, since they were made on insulators. They're corrected there by half of their mean miss on the clean face, for that precursor or else for others. Every site is taken to cover 0.2 nm², to match the calculated one, to ignore its neighbours and to trap each molecule that strikes it while it's empty. Desorption follows from that by detailed balance. “At once” marks a constant over kT/h, about 10¹³ s⁻¹, where this theory fails and no spread is given. A reaction's rate is how fast an unreacted site is converted for good, if that were its only reaction. A product can fall back until its by-product leaves, or until a further step uses it up, which is assumed to take a second. Only the time that a site spends unreacted is counted, so a rate can exceed that step's. A layer's group that leaves as a molecule counts as lost only once it's in the gas. An H atom that splits off an arriving molecule on a metal is assumed not to return. The rate includes the wait for a molecule, so it can't exceed the collisions, and methods that all reach that limit may still differ on the barrier. Tunnelling, other conformers and a weakly bound molecule's free gliding are left out, so the spread isn't the whole error. These are single steps on an ideal face, and not rates of growth.", "celsius": [150, 250, 350], "pressures_Pa": {"precursor": 10, "inhibitor": 100, "co-reactant": 100}}, "surfaces": {"Ru(0001)": {"is": "bare Ru(0001)", "work_function_eV": {"r²SCAN+rVV10": 5.15}}, "SiO₂": {"is": "amorphous SiO₂ with 4.1 OH per nm²", "note": "This is one patch of 1.5 nm² of one glass, whose sites differ from each other and from other patches'. It has strained small rings, and hollows about 5 Å deep.", "slab's_band_edges_from_the_vacuum_eV": {"r²SCAN+rVV10": {"highest_filled": -8.15, "lowest_empty": -1.93}, "HSE06-D3(BJ)": {"highest_filled": -9.09, "lowest_empty": -1.75}}}}, "precursor_on_the_clean_surfaces": {"Ru(0001)": {"cell": "1.01 nm², 64 atoms before the gas, 3×3 k-points and 510 eV", "doubts": ["Some of these results are doubtful; see the notes after them."], "whole_molecule": {"held_by": "3 bonds between its Ru and the face's Ru and 8 bonds between its C and the face's Ru", "shortest_distances_Å": {"its Ru to the face's Ru": 2.62, "its C to the face's Ru": 2.16}, "its_most_stretched_bond": "Ru–C, by 91%", "bader_charge_of_the_bound_molecule_e": -0.93, "binding_energy_eV": {"r²SCAN+rVV10": -3.71, "rev-vdW-DF2": -3.01, "optB88-vdW": -2.71, "spread": "1.00 eV (27%)"}, "vibrations": "calculated", "desorption": {"log10_prefactor_per_second_at_250_C": 19.7, "log10_rate_constant_per_second": {"r²SCAN+rVV10": [-27.1, -18.2, -12.1], "rev-vdW-DF2": [-18.8, -11.4, -6.5], "optB88-vdW": [-15.1, -8.5, -4.0], "spread": [12.0, 9.7, 8.1]}}}, "fastest_reaction_by_r²SCAN+rVV10_at_250_C": {"equation": "Ru(dmpd)₂ → C₁₄H₂₁Ru* + H*, by C–H scission", "doubts": ["Some of these results are doubtful; see the notes after them."], "sort": "scission of one of its C–H bonds", "lengths_at_its_top_Å": {"C–H, parting": 1.42}, "bader_charge_of_the_gas's_atoms_at_its_end_e": -1.31, "reaction_energy_eV": {"r²SCAN+rVV10": -4.45, "rev-vdW-DF2": -3.7, "optB88-vdW": -3.37, "spread": "1.08 eV (24%)"}, "vibrations": "calculated", "notes_on_the_results": {"doubts": ["On its path the molecule comes near its periodic image, so the values include that contact.", "Its reaction energy is that of a lower form of the product, to which no way was calculated."]}}, "notes_on_the_results": {"doubts": ["The bound molecule comes within 2.5 Å of its periodic image, so its energy includes that contact.", "The bound molecule has a bond far longer than in the gas (Ru–C, by 91%), so it's only loosely called whole. Its binding, and the barriers that count from it, are those of a molecule that has already opened or partly come apart."]}}, "SiO₂": {"cell": "1.45 nm², 101 atoms before the gas, 1×1 k-points and 540 eV", "whole_molecule": {"held_by": "no bond or hydrogen bond, going by distances", "shortest_distances_Å": {"its Ru to the face's H": 2.83}, "bader_charge_of_the_bound_molecule_e": 0.08, "binding_energy_eV": {"r²SCAN+rVV10": -1.28, "rev-vdW-DF2": -1.14, "optB88-vdW": -1.51, "HSE06-D3(BJ)": -1.37, "ωB97M-V": -1.39, "spread": "0.37 eV (29%)"}, "vibrations": "calculated", "desorption": {"log10_prefactor_per_second_at_250_C": 18.0, "log10_rate_constant_per_second": {"r²SCAN+rVV10": [4.3, 6.9, 8.7], "rev-vdW-DF2": [5.9, 8.2, 9.8], "optB88-vdW": [1.6, 4.7, 6.8], "HSE06-D3(BJ)": [3.2, 6.0, 7.9], "ωB97M-V": [2.9, 5.8, 7.8], "spread": [4.3, 3.5, 3.0]}}}, "fastest_reaction_by_r²SCAN+rVV10_at_250_C": {"equation": "O–H* + Ru(dmpd)₂ → O–Ru(dmpd)* + Hdmpd", "doubts": ["Its top is the highest structure on the lowest way through all that DFT's search calculated, and may be no true saddle.", "Some of these results are doubtful; see the notes after them."], "sort": "exchange of its dmpd with the face's O–H", "lengths_at_its_top_Å": {"O–H, parting": 1.35, "H–C, forming": 1.41, "Ru–O, forming": 3.38}, "reaction_energy_with_the_by_product_in_the_gas_eV": {"r²SCAN+rVV10": 0.94, "rev-vdW-DF2": 0.92, "optB88-vdW": 0.64, "HSE06-D3(BJ)": 0.78, "ωB97M-V": 0.88, "spread": "0.30 eV (32%)"}, "desorption_barrier_of_the_by_product_eV": {"r²SCAN+rVV10": 1.68, "rev-vdW-DF2": 1.51, "optB88-vdW": 1.65, "HSE06-D3(BJ)": 1.41, "ωB97M-V": 1.55, "spread": "0.27 eV (16%)"}, "vibrations": "calculated", "log10_prefactor_per_second_at_250_C": 12.4, "notes_on_the_results": {"doubts": ["An approximate top stands in for its transition state, so its rate is rough.", "Its rate has the by-product leave before the product takes its settled form. If the two go together, the reaction may last more readily than its rate says, by up to 1.1 decades in r²SCAN+rVV10 at 250 °C."]}}}}, "inhibitor_on_the_clean_surfaces": {"Ru(0001)": {"cell": "1.01 nm², 64 atoms before the gas, 3×3 k-points and 510 eV", "whole_molecule": {"held_by": "1 bond between its N and the face's Ru", "shortest_distances_Å": {"its N to the face's Ru": 2.35}, "its_most_stretched_bond": "Si–N, by 5%", "bader_charge_of_the_bound_molecule_e": 0.03, "binding_energy_eV": {"r²SCAN+rVV10": -1.45, "rev-vdW-DF2": -1.1, "optB88-vdW": -1.15, "spread": "0.35 eV (24%)"}, "vibrations": "calculated", "desorption": {"log10_prefactor_per_second_at_250_C": 18.7, "log10_rate_constant_per_second": {"r²SCAN+rVV10": [1.7, 5.0, 7.2], "rev-vdW-DF2": [5.9, 8.4, 10.0], "optB88-vdW": [5.3, 7.9, 9.6], "spread": [4.2, 3.4, 2.8]}}}, "fastest_reaction_by_r²SCAN+rVV10_at_250_C": {"equation": "SiMe₃(NMe₂) → C₅H₁₄NSi* + H*, by C–H scission", "doubts": ["Some of these results are doubtful; see the notes after them."], "sort": "scission of one of its C–H bonds", "lengths_at_its_top_Å": {"C–H, parting": 1.45}, "bader_charge_of_the_gas's_atoms_at_its_end_e": -0.6, "reaction_energy_eV": {"r²SCAN+rVV10": -2.25, "rev-vdW-DF2": -1.81, "optB88-vdW": -1.68, "spread": "0.57 eV (25%)"}, "vibrations": "calculated", "log10_prefactor_per_second_at_250_C": 12.0, "notes_on_the_results": {"doubts": ["Its reaction energy is that of a lower form of the product, to which no way was calculated."]}}, "other_reactions": [{"equation": "SiMe₃(NMe₂) → SiMe₃* + NMe₂*", "doubts": ["Some of these results are doubtful; see the notes after them."], "r²SCAN+rVV10": {"reaction_energy_eV": -2.14}, "notes_on_the_results": {"doubts": ["No path was found.", "On its path the molecule comes near its periodic image, so the values include that contact.", "Its reaction energy is that of a lower form of the product, to which no way was calculated."]}}]}, "SiO₂": {"cell": "1.45 nm², 101 atoms before the gas, 1×1 k-points and 540 eV", "whole_molecule": {"held_by": "1 hydrogen bond between its N and the face's H", "shortest_distances_Å": {"its N to the face's H": 1.61}, "its_most_stretched_bond": "Si–N, by 3%", "bader_charge_of_the_bound_molecule_e": 0.12, "binding_energy_eV": {"r²SCAN+rVV10": -1.08, "rev-vdW-DF2": -1.06, "optB88-vdW": -1.3, "HSE06-D3(BJ)": -1.18, "ωB97M-V": -1.06, "spread": "0.24 eV (22%)"}, "vibrations": "calculated", "desorption": {"log10_prefactor_per_second_at_250_C": 18.4, "log10_rate_constant_per_second": {"r²SCAN+rVV10": [6.5, 8.8, 10.3], "rev-vdW-DF2": [6.8, 9.0, 10.5], "optB88-vdW": [4.0, 6.7, 8.6], "HSE06-D3(BJ)": [5.4, 7.9, 9.6], "ωB97M-V": [6.9, 9.1, 10.6], "spread": [2.9, 2.4, 2.0]}}}, "fastest_reaction_by_r²SCAN+rVV10_at_250_C": {"equation": "O–H* + SiMe₃(NMe₂) → O–SiMe₃* + HNMe₂", "doubts": ["Some of these results are doubtful; see the notes after them."], "sort": "exchange of its NMe₂ with the face's O–H", "lengths_at_its_top_Å": {"O–H, parting": 2.16, "H–N, forming": 1.02, "Si–O, forming": 1.93}, "reaction_energy_with_the_by_product_in_the_gas_eV": {"r²SCAN+rVV10": -0.99, "rev-vdW-DF2": -0.92, "optB88-vdW": -1.02, "HSE06-D3(BJ)": -1.01, "ωB97M-V": -1.0, "spread": "0.10 eV (10%)"}, "desorption_barrier_of_the_by_product_eV": {"r²SCAN+rVV10": 0.51, "rev-vdW-DF2": 0.47, "optB88-vdW": 0.66, "HSE06-D3(BJ)": 0.54, "ωB97M-V": 0.54, "spread": "0.19 eV (37%)"}, "vibrations": "calculated", "log10_prefactor_per_second_at_250_C": 12.1, "notes_on_the_results": {"doubts": ["An approximate top stands in for its transition state, so its rate is rough.", "Its top is a saddle that a separate search of ours found, and wasn't converged again here."]}}}}, "inhibitor_layers": {"Ru(0001)": {"form": "a layer of SiC₅H₁₄N from SiMe₃(NMe₂), held by C–Ru and N–Ru bonds (SiMe₃(NMe₂) → SiC₅H₁₄N* + ½ H₂)", "molecules_in_the_cell": 3, "molecules_per_nm2": 1.9, "height_Å": 5.4, "bonds_to_the_face": {"C–Ru": {"for_each_molecule": 3.0, "mean_Å": 2.33}, "N–Ru": {"for_each_molecule": 1.0, "mean_Å": 2.34}}, "share_of_the_face_hidden_from_above": 0.8, "widest_opening_from_above_Å": 1.8, "widest_opening_with_one_missing_Å": 7.6, "energy_of_adding_the_first_eV": {"r²SCAN+rVV10": -1.65, "rev-vdW-DF2": -1.35, "optB88-vdW": -1.29, "spread": "0.36 eV (22%)"}, "loss_by_heat": {"equation": "C₅H₁₄NSi* → CH₂* + C₄H₁₂NSi*", "doubts": ["Only the scission of one of each molecule's Si–C bonds was searched. Its other bonds may part far sooner.", "Some of these results are doubtful; see the notes after them."], "reaction_energy_eV": {"r²SCAN+rVV10": -0.73, "rev-vdW-DF2": -0.68, "optB88-vdW": -0.59, "spread": "0.14 eV (19%)"}, "vibrations": "calculated and estimated", "log10_rate_of_crossing_its_top_per_molecule_per_second": {"r²SCAN+rVV10": [10.1, 10.6, 11.0], "rev-vdW-DF2": [10.3, 10.8, 11.1], "optB88-vdW": [9.4, 10.1, 10.5], "spread": [0.9, 0.7, 0.6]}, "notes_on_the_results": {"doubts": ["By r²SCAN+rVV10 at 250 °C its product mostly falls back, so its rate of crossing is an upper limit on its decomposing by this path.", "Another proposed path, which might be lower, came to nothing in DFT.", "In C₅H₁₄NSi* → CH₂* + C₄H₁₂NSi* nothing was followed to the gas. Its products were reached by no joined path, and may still lie far above their lowest places. So the molecule may decompose nearly as fast as it crosses that top.", "Its reaction energy is that of a lower form of the product, to which no way was calculated."]}}, "loss_by_H₂": {"equation": "C₅H₁₄NSi* + H₂ → SiMe₃(NMe₂) + H*", "doubts": ["Some of these results are doubtful; see the notes after them."], "reaction_energy_with_the_by_product_in_the_gas_eV": {"r²SCAN+rVV10": 0.61, "rev-vdW-DF2": 0.45, "optB88-vdW": 0.54, "spread": "0.16 eV (26%)"}, "vibrations": "calculated", "log10_rate_per_molecule_per_second": {"r²SCAN+rVV10": [-1.6, 2.5, 4.5], "rev-vdW-DF2": [1.6, 3.6, 3.9], "optB88-vdW": [2.0, 3.4, 3.5], "spread": [3.6, 1.1, 1.0]}, "notes_on_the_results": {"doubts": ["Its path passes through a minimum at -1.14 eV in r²SCAN+rVV10, and its rate includes the wait there, with another state's vibrations standing in for that minimum's.", "This is of H₂'s binding. The face has rearranged under the bound molecule, in that 2 of its Ru–C and 1 of its Ru–H bonds parted. The binding includes that, and no barrier to it was searched for.", "This is of H₂'s binding. The bound molecule has a bond far longer than in the gas (H–H, by 31%), so it's only loosely called whole.", "The layer is crowded, in that its weakest molecule gains 0.4 eV less than a lone one in r²SCAN+rVV10. Any one molecule's loss can relieve that, so a fast loss may only thin the layer."]}}}, "SiO₂": {"form": "a layer of SiC₃H₉ from SiMe₃(NMe₂), held by Si–O bonds, in place of some of the face's H (SiMe₃(NMe₂) + H* → SiC₃H₉* + C₂H₇N)", "molecules_in_the_cell": 4, "molecules_per_nm2": 2.8, "height_Å": 3.1, "bonds_to_the_face": {"Si–O": {"for_each_molecule": 1.0, "mean_Å": 1.67}}, "share_of_the_face_hidden_from_above": 0.79, "widest_opening_from_above_Å": 3.2, "widest_opening_with_one_missing_Å": 5.1, "face's_protons_left_in_the_cell": {"O–H": 2}, "energy_of_adding_the_first_eV": {"r²SCAN+rVV10": -1.06, "rev-vdW-DF2": -0.97, "optB88-vdW": -1.11, "HSE06-D3(BJ)": -1.12, "ωB97M-V": -1.06, "spread": "0.15 eV (14%)"}, "loss_by_heat": {"equation": "C₃H₉OSi* + H* → C₃H₁₀OSi", "doubts": ["Some of these results are doubtful; see the notes after them."], "reaction_energy_with_the_by_product_in_the_gas_eV": {"r²SCAN+rVV10": 2.16, "rev-vdW-DF2": 1.95, "optB88-vdW": 2.21, "HSE06-D3(BJ)": 2.31, "ωB97M-V": 2.17, "spread": "0.36 eV (17%)"}, "vibrations": "calculated and estimated", "log10_rate_per_molecule_per_second": {"r²SCAN+rVV10": [-5.6, -1.4, 1.1], "rev-vdW-DF2": [-3.7, -0.4, 1.9], "optB88-vdW": [-6.0, -1.5, 1.2], "HSE06-D3(BJ)": [-7.2, -2.5, 0.2], "ωB97M-V": [-5.7, -1.7, 0.8], "spread": [3.5, 2.1, 1.7]}, "notes_on_the_results": {"doubts": ["Its top has no imaginary vibration among the atoms that were moved, so it's very flat, or needs more of the face to move.", "A path with a saddle 0.28 eV lower was passed over, for its poorer product or its other stages.", "The step C₃H₉OSi* + H* → C₃H₁₀OSi uses up a cell's 2 remaining acidic H, so by itself it can take at most 2 of its 4 molecules, and only thins the layer.", "The layer is crowded, in that its weakest molecule gains 0.4 eV less than a lone one in r²SCAN+rVV10. Any one molecule's loss can relieve that, so a fast loss may only thin the layer."]}}, "loss_by_H₂": {"equation": "C₃H₉Si* + H₂ → C₃H₁₀Si + H*", "doubts": ["Some of these results are doubtful; see the notes after them."], "reaction_energy_with_the_by_product_in_the_gas_eV": {"rev-vdW-DF2": 1.13, "optB88-vdW": 1.4, "HSE06-D3(BJ)": 1.21, "ωB97M-V": 1.29}, "vibrations": "calculated", "log10_rate_per_molecule_per_second": {"rev-vdW-DF2": [-24.9, -19.4, -15.7], "optB88-vdW": [-25.6, -20.0, -16.1], "HSE06-D3(BJ)": [-25.7, -16.2], "ωB97M-V": [-27.4, -21.4, -17.4]}, "notes_on_the_results": {"doubts": ["The layer is crowded, in that its weakest molecule gains 0.4 eV less than a lone one in r²SCAN+rVV10. Any one molecule's loss can relieve that, so a fast loss may only thin the layer."]}}}}, "precursor_on_a_full_layer": {"Ru(0001)": {"note": "These take the layer as given, though r²SCAN+rVV10 doesn't show it to stay at 150 or 250 or 350 °C.", "cell": "1.57 nm², with 163 atoms in the slab and its layer, 2×2 k-points and a cutoff of 510 eV", "whole_molecule": {"held_by": "no bond or hydrogen bond, going by distances", "shortest_distances_Å": {"its C to an inhibitor's H": 2.59}, "height_of_its_Ru_above_the_undisturbed_layer's_highest_heavy_atom_Å": 2.5, "bader_charge_of_the_bound_molecule_e": 0.0, "binding_energy_eV": {"r²SCAN+rVV10": -0.7, "rev-vdW-DF2": -0.6, "optB88-vdW": -0.85, "spread": "0.25 eV (36%)"}, "vibrations": "estimated", "desorption": {"log10_rate_constant_per_second": {"r²SCAN+rVV10": [11.9, "at once", "at once"], "rev-vdW-DF2": ["at once", "at once", "at once"], "optB88-vdW": [10.2, 11.9, 13.0]}}}, "fastest_reaction_by_r²SCAN+rVV10_at_250_C": {"equation": "Ru(dmpd)₂ → C₁₄H₂₁Ru* + H*, by C–H scission", "doubts": ["Some of these results are doubtful; see the notes after them."], "sort": "scission of one of its C–H bonds", "lengths_at_its_top_Å": {"C–H, parting": 1.49}, "reaction_energy_eV": {"r²SCAN+rVV10": -0.12, "rev-vdW-DF2": 0.31, "optB88-vdW": 0.02, "spread": "0.43 eV (358%)"}, "vibrations": "estimated", "log10_prefactor_per_second_at_250_C": 12.2, "notes_on_the_results": {"doubts": ["By r²SCAN+rVV10 at 250 °C its H could return within a second, so its rate holds only if that H is carried off.", "Its saddle wasn't followed down to the reactants and the products.", "The search moved inhibitors by up to 3.9 Å across the face, and the energies include that. No barrier to those moves was calculated, so the layer may block more than this shows."]}}}, "SiO₂": {"note": "These take the layer as given, though r²SCAN+rVV10 doesn't show it to stay at 350 °C.", "cell": "1.45 nm², with 149 atoms in the slab and its layer, 1×1 k-points and a cutoff of 540 eV", "whole_molecule": {"held_by": "no bond or hydrogen bond, going by distances", "shortest_distances_Å": {"its H to an inhibitor's H": 2.3}, "height_of_its_Ru_above_the_undisturbed_layer's_highest_heavy_atom_Å": 2.9, "bader_charge_of_the_bound_molecule_e": 0.0, "binding_energy_eV": {"r²SCAN+rVV10": -0.6, "rev-vdW-DF2": -0.52, "optB88-vdW": -0.85, "HSE06-D3(BJ)": -0.65, "ωB97M-V": -0.71, "spread": "0.33 eV (55%)"}, "vibrations": "estimated", "desorption": {"log10_rate_constant_per_second": {"r²SCAN+rVV10": ["at once", "at once", "at once"], "rev-vdW-DF2": ["at once", "at once", "at once"], "optB88-vdW": [10.2, 11.9, 13.0], "HSE06-D3(BJ)": [12.6, "at once", "at once"], "ωB97M-V": [11.8, "at once", "at once"]}}}}}, "precursor_on_a_layer_with_one_molecule_missing": {"Ru(0001)": {"note": "These take the layer as given, though r²SCAN+rVV10 doesn't show it to stay at 150 or 250 or 350 °C.", "cell": "1.57 nm², with 142 atoms in the slab and its layer, 2×2 k-points and a cutoff of 510 eV", "doubts": ["Some of these results are doubtful; see the notes after them."], "not_searched": ["No further reaction was searched, since in the learned potential the precursor reacts freely with the face itself."], "whole_molecule": {"held_by": "bonding of its Ru to the face's Ru and bonding of its C to the face's Ru", "shortest_distances_Å": {"its C to the face's Ru": 2.15, "its Ru to the face's Ru": 2.62}, "height_of_its_Ru_above_the_undisturbed_layer's_highest_heavy_atom_Å": -2.3, "bader_charge_of_the_bound_molecule_e": -1.0, "binding_energy_eV": {"r²SCAN+rVV10": -2.16, "rev-vdW-DF2": -1.58, "optB88-vdW": -1.63, "spread": "0.58 eV (27%)"}, "vibrations": "estimated", "desorption": {"log10_prefactor_per_second_at_250_C": 20.4, "log10_rate_constant_per_second": {"r²SCAN+rVV10": [-5.6, -0.6, 2.8], "rev-vdW-DF2": [1.3, 5.0, 7.4], "optB88-vdW": [0.7, 4.5, 7.0], "spread": [6.9, 5.6, 4.6]}}}, "fastest_reaction_by_r²SCAN+rVV10_at_250_C": {"equation": "Ru(dmpd)₂ → C₁₄H₂₁Ru* + H*, by C–H scission", "doubts": ["Some of these results are doubtful; see the notes after them."], "sort": "scission of one of its C–H bonds", "lengths_at_its_top_Å": {"C–H, parting": 1.4}, "reaction_energy_eV": {"r²SCAN+rVV10": -2.74, "rev-vdW-DF2": -2.15, "optB88-vdW": -2.19, "spread": "0.59 eV (22%)"}, "vibrations": "estimated", "notes_on_the_results": {"doubts": ["The search moved inhibitors by up to 2.6 Å across the face, and the energies include that. No barrier to those moves was calculated, so the layer may block more than this shows."]}}, "notes_on_the_results": {"doubts": ["The search moved inhibitors by up to 2.6 Å across the face, and the energies include that. No barrier to those moves was calculated, so the layer may block more than this shows."]}}, "SiO₂": {"note": "These take the layer as given, though r²SCAN+rVV10 doesn't show it to stay at 350 °C.", "cell": "1.45 nm², with 137 atoms in the slab and its layer, 1×1 k-points and a cutoff of 540 eV", "whole_molecule": {"held_by": "no bond or hydrogen bond, going by distances", "shortest_distances_Å": {"its H to the face's Si": 2.91}, "height_of_its_Ru_above_the_undisturbed_layer's_highest_heavy_atom_Å": 1.7, "bader_charge_of_the_bound_molecule_e": 0.01, "binding_energy_eV": {"r²SCAN+rVV10": -0.75, "rev-vdW-DF2": -0.68, "optB88-vdW": -1.01, "HSE06-D3(BJ)": -0.82, "ωB97M-V": -0.85, "spread": "0.33 eV (44%)"}, "vibrations": "estimated", "desorption": {"log10_prefactor_per_second_at_250_C": 18.9, "log10_rate_constant_per_second": {"r²SCAN+rVV10": [11.3, 12.8, "at once"], "rev-vdW-DF2": [12.1, "at once", "at once"], "optB88-vdW": [8.2, 10.3, 11.6], "HSE06-D3(BJ)": [10.5, 12.1, "at once"], "ωB97M-V": [10.1, 11.8, 12.9], "spread": [3.9, null, null]}}}, "fastest_reaction_by_r²SCAN+rVV10_at_250_C": {"equation": "O–H* + Ru(dmpd)₂ → O–Ru(dmpd)* + Hdmpd", "sort": "exchange of its dmpd with the face's O–H", "lengths_at_its_top_Å": {"O–H, parting": 1.95, "H–C, forming": 1.11, "Ru–O, forming": 3.05}, "reaction_energy_with_the_by_product_in_the_gas_eV": {"r²SCAN+rVV10": 0.96, "rev-vdW-DF2": 1.06, "optB88-vdW": 0.71, "HSE06-D3(BJ)": 0.92, "ωB97M-V": 0.79, "spread": "0.35 eV (36%)"}, "desorption_barrier_of_the_by_product_eV": {"r²SCAN+rVV10": 0.81, "rev-vdW-DF2": 0.66, "optB88-vdW": 0.87, "HSE06-D3(BJ)": 0.53, "ωB97M-V": 0.67, "spread": "0.34 eV (42%)"}, "vibrations": "calculated and estimated", "log10_prefactor_per_second_at_250_C": 13.9}}}, "comparison": {"about": "These are calculated steps on ideal slabs, and no forecast of whether or where a film grows, even where the methods agree. A rule that we built on such steps called 22 of 50 published cases of selective deposition rightly (44%), where always saying “no selectivity” gets 25. What follows comes from the same states as the rates above. The precursor's uptake is how often an empty site gains it for at least a second. Where the bound molecule stays that long, every collision is assumed to count, less any that a calculated saddle before that state turns back. Otherwise it's the collisions times the chance of its likeliest reaction that leaves its central atom there. It has a range where a product can fall back or carry that atom off, or where the whole molecule, if it ignored its neighbours, would fill most sites but leaves within a second, as the further step that uses that state up takes a second or no time. Where r²SCAN+rVV10 has a by-product leave within that second, its calculated exit is the further step, and gives no range. By our own criterion the inhibitor stays where a lone molecule takes the layer's form within 100 s at 100 Pa, and then can't return to the gas within a second. A form that loses an H to a metal, or an acidic one to a bare metallic nitride's N or a metal's adsorbed O (whose hop to the metal is assumed), stays instead unless it's over 0.2 eV uphill in free energy, with that H adsorbed or gone as H₂ at 0.1 Pa, and always where we lack the H's energy. The layer is then taken to be complete, unless heat removes one of its molecules, or takes one over the top of a scission on a metal (other than a β hydrogen's), within a second, which may only thin it, and the precursor then has no rate. Nor has it where a form that wouldn't last crosses such a top, or loses one of two fragments other than H, sooner than it returns to the gas. Otherwise, where no form stays the surface is taken to be clean, though a few molecules may still break there, and where only another form does, whose layer wasn't calculated, the precursor has no rate. A layer is full by our own cut-off on what a further molecule gains, and a missing molecule's site is as it was before the inhibitor came. Further bonds, cross-links and reactions of a molecule's leftover ligands are left out, and only a few sorts of loss were searched. A form that has given off a by-product is assumed not to return, though on a hydroxylated oxide it might, by taking a neighbouring OH's proton.", "the_inhibitor's_fate": {"Ru(0001)": {"note": "These leave out a possible way of decomposing, which wasn't searched.", "r²SCAN+rVV10": ["thins or decomposes", "thins or decomposes", "thins or decomposes"], "rev-vdW-DF2": ["thins or decomposes", "thins or decomposes", "thins or decomposes"], "optB88-vdW": ["thins or decomposes", "thins or decomposes", "thins or decomposes"]}, "SiO₂": {"r²SCAN+rVV10": ["stays", "stays", "is thinned by heat"], "rev-vdW-DF2": ["stays", "stays", "is thinned by heat"], "optB88-vdW": ["stays", "stays", "is thinned by heat"], "HSE06-D3(BJ)": ["stays", "stays", "is thinned by heat"], "ωB97M-V": ["stays", "stays", "is thinned by heat"]}}, "log10_of_the_precursor's_uptake_on_Ru(0001)_over_that_on_SiO₂": {"without the inhibitor": {"r²SCAN+rVV10": [9.6, 7.4, 5.9], "rev-vdW-DF2": [9.4, 7.2, 5.8], "optB88-vdW": ["0.0 to 6.0", 4.5, 3.5], "spread": [9.6, 2.9, 2.4]}}, "at_250_C": {"the inhibitor": "By r²SCAN+rVV10, on Ru(0001) the inhibitor thins or decomposes, and on SiO₂ it stays. On Ru(0001) heat breaks up a better-held molecule of the layer in very roughly 10^-11 s (C₅H₁₄NSi* → CH₂* + C₄H₁₂NSi*, -0.7 eV), though its fragments may rejoin. What that leaves can differ from the calculated gap. On Ru(0001) H₂ removes a better-held molecule of the layer in about 10^-3 s (C₅H₁₄NSi* + H₂ → SiMe₃(NMe₂) + H*, +0.6 eV), which may only thin it, as it's crowded. What that leaves can differ from the calculated gap. On SiO₂ the inhibitor's own barrier is rough, as its top is no saddle. On SiO₂ heat removes a better-held molecule of the layer in very roughly 10^1 s (C₃H₉OSi* + H* → C₃H₁₀OSi, +2.2 eV), but that uses up the acidic H, and so only thins it. What that leaves can differ from the calculated gap. On SiO₂ one more molecule would still lower the free energy, by about 0.5 eV. On SiO₂ our full layer is denser than most measured trimethylsilyl layers on silica, so a real one may block far less.", "without the inhibitor": "By r²SCAN+rVV10, on Ru(0001) the precursor binds by 3.7 eV and stays, and is assumed to be taken up at every collision, which is an upper limit, as any barrier on its way in is left out. On Ru(0001) its bound state already has a bond far longer than in the gas, and so is partly reacted. On SiO₂ the precursor is taken up by reacting (O–H* + Ru(dmpd)₂ → O–Ru(dmpd)* + Hdmpd), at very roughly 10^-3 s⁻¹. On SiO₂ the top is approximate, so the rate is rough. On SiO₂ that reaction may have an easier way than the one that is given, so the rate may be too low. Its calculated uptake is at least tenfold faster on Ru(0001) by all 3 methods."}}}